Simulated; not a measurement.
{"formula": "YAuAl3", "space_group": "I4mm", "property": "phonon-limited electrical resistivity", "method": {"name": "Harmonic phonons and their coupling to the electrons by linear response in PBEsol, with spin–orbit coupling, and then the Boltzmann equation, whose result our own script scales to the converged plasma energy", "program": "dft", "known_error": "In our tests on 16 heavy metals it gave 0.6 to 1.3 times the measured resistivities, and typically 0.85 times."}, "notes": ["The mesh of phonons stands for a supercell 12 Å wide. The electrons' smearing of 0.4 eV, with which the phonons were calculated, can hide a weak charge-density wave. For the sums over the Fermi surface, the phonons and their coupling were interpolated onto a much denser mesh.", "The resistivity that is given without an axis is the inverse of the conductivity's mean over directions, the mean free path is a mean too, and the plasma energy a root mean square.", "In our tests on 19 superconductors, which were without spin–orbit coupling, λ in PBEsol missed the value inferred from experiment by a factor of 1.4 on average.", "It's in PBEsol since we don't run r²SCAN's linear response with spin–orbit coupling."], "caution": "Some of these results are doubtful; see the notes after them.", "values": {"resistivity_300K_microohm_cm": 18, "resistivity_by_axis_300K_microohm_cm": {"a": 15, "c": 31}, "resistivity_rise_300K_percent_per_K": 0.37, "resistivity_77K_microohm_cm": 3.0, "resistivity_of_8nm_wire_along_best_of_three_axes_300K_microohm_cm": 44, "current_weighted_mean_free_path_300K_nm": 14, "drude_lifetime_300K_fs": 17, "electronic_thermal_conductivity_by_wiedemann_franz_300K_W_per_m_K": 41, "plasma_energy_eV": 4.0, "plasma_energy_by_axis_eV": {"a": 4.4, "c": 3.1}, "root_mean_square_fermi_speed_1e6_m_per_s": 0.71, "states_of_both_spins_at_fermi_level_per_eV_per_atom": 0.23, "electron_phonon_coupling_lambda": 0.24, "transport_electron_phonon_coupling": 0.25, "phonon_energy_below_which_half_of_the_transport_coupling_lies_meV": 12, "phonon_energy_below_which_half_of_the_resistivity_at_77K_lies_meV": 10}, "structure": {"cell": {"a": 4.183, "c": 11.106}, "sites": [["Y", "2a", 0, 0, 0], ["Au", "2a", 0, 0, 0.371], ["Al", "2a", 0, 0, 0.5913], ["Al", "4b", 0, 0.5, 0.24]], "relaxed_in": "r²SCAN", "starting_structure": "a calculated one, made by putting other elements into a structure from the Materials Project or the Crystallography Open Database and relaxing it with the learned potential PET-OMat"}, "ground_state": {"method": "r²SCAN", "program": "dft", "energy_above_hull_meV_per_atom": 0, "magnetic_order": "none"}, "notes_on_the_results": {"notes": ["The values aren't for the structure given, but for the one to which it relaxes again in PBEsol without spin–orbit coupling, where its volume is 1.4% smaller.", "In μΩ cm, the resistivity is 1207 times the transport coupling, λ_tr, over the square of the plasma energy in eV, times 0.95 for how fully 300 K excites the phonons, and times 1.00 for the rest: the current favours the states that scatter least, and the bands change within kT of the Fermi level. The rise with temperature and the value at 77 K are by Ziman's formula, which at 77 K lay 10 to 80% above the full Boltzmann equation in our tests.", "The wire is a square one along a, the best of three directions at right angles, whose walls scatter every electron diffusely. Wires in other directions may differ: in our two tests on cubic metals, they gave up to 7% more in NiAl, and about twice as much in ReO₃.", "The mean free path isn't scaled to the converged plasma energy, and its convergence with the mesh for the Fermi surface wasn't checked. With an eighth of the points on the mesh for the Fermi surface, the resistivity comes out within 1%, and the wire's differs by under 1%. The full mesh's density of states is within 3% of the converged one. The phonons' own mesh wasn't refined. At q = (0.5, 0, 0.5) in the reciprocal axes of the cell that is given, where a distortion would double the primitive cell, the phonons are merely interpolated, so an instability there could be missed."]}, "run_times": {"this_property": ["PBEsol single point, 2 runs (5 atoms): 4 s (100 k-points) and 8 s (864 k-points) on 4 vCPUs (Intel Xeon).", "PBEsol relaxation (5 atoms, 400 k-points, 6 steps): 6 s on 4 vCPUs (Intel Xeon).", "PBEsol+SOC DFPT electron–phonon coupling with its ground state, Boltzmann resistivity and Eliashberg equations (5 atoms, 432 k-points, 16-point q-mesh, 16,000-point fine k- and q-mesh): 1.9 h on 60 vCPUs (Intel Xeon).", "Together these used 113 vCPU-hours."]}}